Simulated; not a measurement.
{"formula": "Pt2B", "space_group": "P6_3/mmc", "property": "relaxed structure and ground state", "method": {"name": "PBE", "program": "VASP 6.6.1", "in_general": "The crystal is relaxed with density functional theory in VASP, a plane-wave PAW code, using PBE, a GGA functional, with spin. DFT starts from a learned potential's guess (PET-MAD or PET-OMat) where that lies near the starting structure, and from the starting structure too where the guess goes far. A few collinear magnetic orders are tried wherever a moment survives, and the relaxation keeps the starting symmetry unless such an order lowers it. All this is at 0 K, for perfectly ordered crystals, without zero-point energy, spin–orbit coupling, a Hubbard U or long-range dispersion forces. VASP gives the energies, forces and stresses, and our own optimiser moves the atoms and the cell, with the stress corrected for the finite cutoff."}, "structure": {"cell": {"a": 2.941, "c": 10.417}, "sites": [["Pt", "4f", "1/3", "2/3", 0.6162], ["B", "2c", "1/3", "2/3", 0.25]], "relaxed_in": "PBE", "starting_structure": "a calculated one from the Materials Project", "before_relaxation": {"space_group": "P6_3/mmc", "cell": {"a": 2.928, "c": 10.357}, "sites": [["Pt", "4f", "1/3", "2/3", 0.6162], ["B", "2c", "1/3", "2/3", 0.25]]}}, "values": {"volume_Å3_per_atom": 13.0, "density_g_per_cm3": 17.07, "formation_energy_eV_per_atom": -0.181, "band_gap_eV": 0.0, "magnetic_order": "none"}, "notes_on_the_results": {"notes": ["Relaxed Pt₂B: space group P6_3/mmc, 6 atoms in the primitive cell, 13.00 Å³ per atom, 17.07 g/cm³", "Neighbours: Pt has 3 B at 2.20 Å and 10 Pt (1 at 2.79, 6 at 2.94 and 3 at 2.96 Å). B has 6 Pt at 2.20 Å [BPt₆ trigonal prism].", "Formation energy: −0.181 eV per atom, from fcc Pt (space group Fm-3m) and α-rhombohedral B (space group R-3m).", "Magnetism: no moments. No lower state came from starting with parallel spins.", "Band gap (PBE): none, so it is a metal. The density of states at the Fermi level, averaged over about 0.1 eV, is 0.66 per eV per atom."], "on_the_method": {"caveats": ["This is the hexagonal structure that was first published. A later study finds Pt₂B to be monoclinic."]}}, "run_times": {"this_calculation": ["VASP, PBE single point, 4 runs (6 atoms): from 11 s (363 k-points, light settings) to 32 s (784 k-points) on 16 vCPUs, summing to 95 s.", "The learned potential PET-OMat, finite-difference Hessian to precondition DFT's relaxation, 2 runs (6 atoms): 9 to 12 s each on 4 vCPUs (AMD EPYC).", "VASP, PBE relaxation, 2 runs (6 atoms): 42 s (784 k-points, 3 steps) and 43 s (300 k-points, 4 steps) on 16 vCPUs (Intel Xeon).", "VASP, PBE single point with band energies (6 atoms, 676 k-points, bands at 125 k-points): 34 s on 16 vCPUs (Intel Xeon).", "Together these used 58 vCPU-minutes."]}}